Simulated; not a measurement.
{"formula": "Cs2Rb3OsO6", "space_group": "C2/m", "property": "orbital make-up of the electronic states", "method": {"name": "r²SCAN, with Löwdin's projections of the states", "program": "our DFT code", "known_error": "In our tests on 61 crystals, our DFT code and VASP agreed within 0.05 eV on a centre and 1 point on a share nine times in ten, but another choice of orbitals often changes a share by 10 to 60% of itself, and typically moves a centre by 0.1 eV, or by 0.3 for an early metal's d and 0.7 for a metal's p."}, "notes": ["Our DFT code projects the states on free atoms' orbitals, made orthogonal by Löwdin's method, and our own script averages over energy, so counts and shares are approximate.", "A shell's centre is the mean energy of the middle 80% of its filled states, over all its element's atoms, and its marks are the means around their 10% and 90% points. Its count includes its share of the bonds, so a formally empty shell has one too.", "What a shell has below the lowest energy that is counted, as in the 2s bands of N, O and F, is left out, so its count can be short.", "Energies are from the valence-band top, and states are counted down to −12 eV, or −17 for Cs 5p and Rb 4p. A shell may have gaps between its marks, so its centre is a mean and needn't be a level. Weight in a distant band can pull a mark far out, and the centre too.", "The shares of the highest filled and the lowest empty state are means over any states that are degenerate with them. Those within 0.3 eV can differ, since a flatter band nearby can outweigh that state.", "The rest of the states lies in shells that aren't named, such as most elements' outer s, or in no orbital, as between the atoms. Most metals' empty p shells aren't projected on, so their neighbours' counts and shares take in part of that weight.", "The empty d shell of Cs isn't projected on, so the other atoms' shares take in part of that weight.", "These states are calculated without spin–orbit coupling, which would split Cs 5p, Os 5d and Rb 4p.", "The remaining notes are on the crystal's structure and ground state.", "The magnetic orders were compared without spin–orbit coupling, which is strong on Os, and can change which is lowest.", "r²SCAN can choose the wrong magnetic order, or give one to a crystal that really has none."], "caution": "The crystal's structure or ground state is in some doubt; see the notes after the results.", "structure": {"cell": {"a": 6.899, "b": 11.922, "c": 6.451, "beta": 111.87}, "sites": [["Cs", "4g", 0, 0.1684, 0], ["Rb", "2c", 0, 0, 0.5], ["Rb", "4h", 0, 0.3433, 0.5], ["Os", "2b", 0, 0.5, 0], ["O", "4i", 0.3316, 0, 0.1806], ["O", "8j", 0.1742, 0.3876, 0.1869]], "relaxed_in": "r²SCAN", "starting_structure": "a calculated one from the Alexandria database"}, "values": {"filled_shells": {"Cs 5p": {"electrons_per_atom": 5.9, "centre_eV": -9.21, "lower_mark_eV": -9.5, "upper_mark_eV": -8.2}, "Rb 4p": {"electrons_per_atom": 5.9, "centre_eV": -12.1, "lower_mark_eV": -12.5, "upper_mark_eV": -11.8}, "Os 5d": {"electrons_per_atom": 4.9, "centre_eV": -6.06, "lower_mark_eV": -6.8, "upper_mark_eV": -3.1}, "O 2p": {"electrons_per_atom": 5.0, "centre_eV": -3.27, "lower_mark_eV": -6.3, "upper_mark_eV": -1.8}}, "shares_within_0.3_eV_of_the_valence_band_top_percent": {"O 2p": 51, "Os 5d": 41, "the rest": 8}, "shares_within_0.3_eV_of_the_conduction_band_bottom_percent": {"O 2p": 49, "Os 5d": 44, "the rest": 7}, "shares_of_the_highest_filled_state_percent": {"O 2p": 53, "Os 5d": 40, "the rest": 6}, "shares_of_the_lowest_empty_state_percent": {"Os 5d": 45, "O 2p": 45, "the rest": 10}, "other_spins_edge_below_the_valence_band_top_eV": 1.46, "other_spins_edge_above_the_conduction_band_bottom_eV": 0.22, "top_and_bottom_have_opposite_spins": false}, "ground_state": {"method": "r²SCAN", "program": "our DFT code", "energy_above_hull_meV_per_atom": 17, "magnetic_order": "ferromagnetic", "kind_of_order_is_decided_in_this_method": false}, "notes_on_the_results": {"notes": ["The highest energy at which Cs 5p holds most of the states is −8.64 eV, and the next band begins 1.65 eV above that. The highest energy at which Rb 4p holds most of the states is −11.79 eV, and the next band begins 2.10 eV above that.", "The remaining notes are on the crystal's structure and ground state.", "A distortion to a lower symmetry strains the crystal by up to 0.4% and shifts atoms by up to 0.02 Å, which is averaged out in the structure that is given.", "Without a U, the gap in r²SCAN of a compound with moments on an open d shell can be several times too narrow."]}, "run_times": {"this_property": ["Our DFT code, r²SCAN single point with density of states (24 atoms, 75 k-points, 360-point k-mesh for the density of states, spin-polarised): 5.3 min on 16 vCPUs (Intel Xeon)."]}}